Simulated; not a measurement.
{"material": "amorphous Hf₉₃Ti₇ oxide", "family": "amorphous high-κ oxides", "design": {"base": "Hf", "second": "Ti", "second_percent": 7, "third": null, "third_percent": 0, "fourth": null, "fourth_percent": 0, "nitrogen": 0}, "nominal_atomic_percent": {"Hf": 31.0, "O": 66.67, "Ti": 2.33}, "method": "One cell of this glass, which learned potentials quenched from the melt and DFT then relaxed. One cell's values scatter about the glass's. Springs kept the hot anions from pairing. So fast a quench leaves more disorder than a real glass has, and the composition may really crystallise or unmix. VASP then calculated the cells in r²SCAN+rVV10 at one k-point, without spin. A cell counts as relaxed if no force is over 0.15 eV/Å. A learned potential proposes how the ions follow a strain or a field, and directions in which it slides are pinned. That can leave one cell's modulus a fifth too high. The moduli are Voigt's averages, an upper bound. Neighbours are counted within 1.32 times the cation's usual distance to its three nearest anions, and their means are over the cations. The mean bond length averages each kind of bond's median. The formation energy is from the elements' crystals and molecules, whose runs had their own cutoff and k-meshes, with no correction. The electrons' responses are plain r²SCAN's. The spectrum is of independent electrons on a finer mesh, with the empty bands raised by HSE06's shift. Tauc's line is fitted where α is 30,000 to 200,000 per cm, and no gap is given where it ends well below the cells' lowest transitions. The index is at 633 nm, from ε∞ in a finite field, with that spectrum's dispersion.", "check_against_measurements": {"summary": "Against measurements on dense films and bulk glasses of oxides and oxynitrides, this method's mean error, and its root-mean-square error in a change, were: density 1% low and 5% (45 cases); Young's modulus 18% low and 21% (29 cases); index 1% high and 3% (34 cases); dielectric constant κ 3% low and 37% (76 cases); Tauc gap 13% low and 23% (31 cases, and 1 with no value). Over amorphous materials of all sorts, they were 1% high and 2% for 50 bond lengths, and 1% high and 13% for 53 coordination numbers. No formation energy or thermal conductivity was compared.", "properties": {"density": {"bar": "met", "least_change_taken_as_resolved": "12%"}, "Young's modulus": {"bar": "missed, with an error in a change of 21% (23% among films), against a bar of 11% and 64% for predicting no change", "least_change_taken_as_resolved": "26%"}, "refractive index": {"bar": "missed, with an error in a change of 4.1% among films, against a bar of 3.5% and 19% for predicting no change", "least_change_taken_as_resolved": "7%"}, "dielectric constant κ": {"bar": "missed, with an error in a change of 37% (45% among films), against a bar of 15% and 90% for predicting no change", "least_change_taken_as_resolved": "57%"}, "Tauc gap": {"bar": "missed, with an error in a change of 23%, against a bar of 9% and 39% for predicting no change", "least_change_taken_as_resolved": "26%"}, "mean bond length": {"bar": "missed, with an error in a change of 2.7% among films, against a bar of 2% and 22% for predicting no change", "least_change_taken_as_resolved": "4%"}, "mean coordination number": {"bar": "missed, with an error in a change of 13% (15% among films), against a bar of 10% and 69% for predicting no change", "least_change_taken_as_resolved": "17%"}}}, "atoms_in_the_cell": {"Hf": 31, "O": 66, "Ti": 2}, "density_g_per_cm3": 9.01, "youngs_modulus_gpa": 137.416, "mean_coordination": 6.242, "mean_bond_length_angstrom": 2.105, "formation_energy_ev_per_atom": -3.683, "static_dielectric_constant": 18.626, "refractive_index": 2.091, "tauc_gap_ev": 4.808, "bulk_modulus_gpa": 111.163, "shear_modulus_gpa": 53.099, "electronic_dielectric_constant": 4.244, "hse06_gap_between_levels_at_gamma_ev": 4.925, "failures": [], "structure_from_the_learned_potential": {"cubic_cell_side_angstrom": 10.769, "positions_angstrom": {"Hf": [[0.034, 2.231, 2.611], [2.711, 0.745, 6.812], [6.28, 10.386, 8.995], [5.318, 4.986, 6.745], [5.905, 5.03, 3.493], [7.818, 2.691, 8.764], [10.555, 2.39, 6.117], [5.8, 1.755, 6.216], [9.951, 10.736, 8.453], [4.92, 8.309, 3.704], [0.742, 4.056, 10.604], [1.03, 0.215, 0.294], [7.064, 6.471, 8.869], [3.079, 3.59, 4.885], [2.766, 6.854, 1.415], [9.97, 8.17, 2.184], [8.415, 0.088, 3.828], [9.456, 5.186, 4.616], [2.689, 6.766, 5.359], [2.912, 0.678, 3.409], [2.389, 8.635, 9.097], [7.996, 8.045, 6.436], [0.277, 9.663, 5.465], [10.408, 5.88, 7.923], [2.845, 5.468, 8.584], [4.728, 8.776, 6.989], [6.714, 8.047, 1.226], [4.361, 10.24, 0.747], [8.794, 5.261, 0.986], [3.265, 3.396, 1.439], [8.44, 0.13, 0.542]], "O": [[4.611, 8.237, 1.449], [4.893, 6.08, 4.938], [1.961, 10.635, 4.96], [4.974, 3.105, 0.134], [1.319, 6.937, 7.955], [3.269, 7.149, 3.345], [2.822, 3.785, 10.025], [2.758, 6.855, 10.103], [9.691, 9.144, 4.006], [9.98, 4.373, 6.569], [7.468, 1.652, 10.385], [4.47, 10.198, 2.936], [3.776, 8.617, 5.256], [8.968, 1.254, 2.289], [1.893, 5.141, 4.535], [9.493, 2.031, 7.87], [1.011, 4.473, 8.589], [2.087, 2.619, 3.259], [4.913, 0.014, 7.027], [7.548, 4.638, 9.768], [10.064, 0.877, 4.735], [3.237, 4.76, 6.675], [6.621, 3.445, 7.33], [1.733, 2.55, 6.113], [8.593, 7.338, 0.833], [7.029, 1.057, 7.798], [4.436, 9.115, 9.175], [4.329, 3.746, 3.092], [9.34, 9.549, 6.77], [10.043, 5.404, 10.09], [1.794, 4.956, 1.295], [10.31, 3.357, 4.224], [0.619, 9.648, 9.317], [1.1, 7.909, 5.315], [5.046, 5.166, 8.876], [6.16, 6.814, 10.564], [3.505, 1.234, 1.399], [8.312, 10.012, 9.423], [4.062, 2.301, 7.669], [10.092, 1.021, 10.253], [1.074, 0.384, 2.402], [3.879, 1.474, 5.095], [9.426, 6.77, 5.857], [7.601, 4.689, 4.41], [7.019, 1.018, 4.834], [6.613, 8.542, 7.997], [5.221, 3.587, 5.302], [6.405, 9.888, 0.293], [3.839, 6.992, 7.364], [8.849, 7.12, 8.378], [0.568, 0.46, 6.975], [9.565, 6.075, 2.782], [2.263, 1.079, 9.199], [2.65, 9.535, 7.338], [7.824, 9.593, 2.277], [6.432, 8.681, 5.303], [1.228, 2.318, 0.787], [6.912, 4.723, 1.571], [6.389, 7.032, 2.944], [10.167, 9.776, 0.98], [2.536, 9.55, 0.255], [4.859, 0.752, 9.931], [0.989, 7.637, 1.753], [6.831, 6.276, 6.89], [9.974, 3.679, 1.327], [4.318, 5.36, 1.181]], "Ti": [[3.719, 2.12, 9.414], [5.642, 4.755, 0.08]]}}, "structure_relaxed_by_dft": {"cubic_cell_side_angstrom": 10.72, "positions_angstrom": {"Hf": [[0.039, 2.201, 2.587], [2.692, 0.762, 6.833], [6.229, 10.322, 8.96], [5.325, 5.036, 6.672], [6.021, 4.967, 3.526], [7.759, 2.707, 8.723], [10.494, 2.322, 6.127], [5.743, 1.812, 6.198], [9.909, 10.656, 8.469], [4.819, 8.085, 3.704], [0.746, 3.98, 10.528], [0.95, 0.105, 0.393], [7.093, 6.523, 8.803], [3.003, 3.65, 4.841], [2.731, 6.793, 1.4], [9.943, 8.088, 2.28], [8.294, 0.077, 3.822], [9.7, 5.149, 4.58], [2.435, 6.805, 5.469], [2.917, 0.69, 3.476], [2.474, 8.689, 9.088], [8.015, 7.987, 6.308], [0.212, 9.689, 5.448], [10.366, 5.815, 7.808], [2.868, 5.422, 8.509], [4.737, 8.732, 6.87], [6.687, 8.0, 1.246], [4.399, 10.259, 0.889], [8.784, 5.226, 0.961], [3.272, 3.392, 1.43], [8.355, 0.163, 0.576]], "O": [[4.564, 8.18, 1.478], [4.984, 6.118, 4.886], [1.945, 10.63, 5.009], [4.97, 3.082, 0.117], [1.39, 6.756, 7.47], [3.172, 6.922, 3.336], [2.805, 3.747, 9.966], [2.582, 6.847, 9.963], [9.403, 9.022, 4.131], [9.894, 4.265, 6.577], [7.419, 1.689, 10.369], [4.393, 10.083, 3.026], [3.649, 8.499, 5.221], [8.92, 1.252, 2.311], [1.546, 5.128, 4.695], [9.424, 1.977, 7.887], [1.028, 4.456, 8.534], [2.049, 2.639, 3.25], [4.814, 0.031, 6.931], [7.544, 4.655, 9.712], [9.972, 0.779, 4.762], [3.252, 4.746, 6.591], [6.607, 3.477, 7.27], [1.716, 2.541, 6.105], [8.576, 7.309, 0.897], [6.917, 1.085, 7.791], [4.477, 9.059, 9.043], [4.223, 3.93, 3.084], [9.328, 9.463, 6.821], [10.016, 5.362, 10.04], [1.753, 4.923, 1.28], [10.259, 3.224, 4.233], [0.628, 9.569, 9.349], [0.972, 7.96, 4.928], [5.034, 5.132, 8.816], [6.152, 6.819, 10.493], [3.626, 1.303, 1.547], [8.252, 9.974, 9.419], [4.106, 2.358, 7.633], [10.049, 1.004, 10.26], [1.076, 0.342, 2.463], [3.853, 1.599, 5.073], [9.504, 6.677, 5.89], [7.784, 4.72, 4.349], [6.94, 1.039, 4.828], [6.648, 8.537, 7.888], [5.271, 3.637, 5.207], [6.354, 9.849, 0.302], [3.92, 6.934, 7.337], [8.883, 7.12, 8.338], [0.543, 0.456, 6.991], [9.674, 6.035, 2.736], [2.304, 1.063, 8.987], [2.582, 9.443, 7.27], [7.695, 9.589, 2.279], [6.342, 8.611, 5.27], [1.278, 2.234, 0.77], [6.89, 4.695, 1.554], [6.402, 6.958, 2.929], [10.052, 9.723, 1.069], [2.624, 9.635, 0.233], [4.79, 0.72, 9.918], [1.016, 7.723, 1.696], [6.897, 6.258, 6.833], [9.945, 3.627, 1.309], [4.257, 5.355, 1.012]], "Ti": [[3.727, 2.122, 9.351], [5.635, 4.739, 0.027]]}}, "run_times": ["melt and quench on the learned potential PET-MAD-S 1.6, 4 runs (99 atoms): 3,669 to 5,099 s each on 4 vCPUs (AMD EPYC, Intel Xeon).", "r²SCAN+rVV10 relaxation in VASP, 6 runs (99 to 102 atoms): 439 to 1,669 s each on 16 vCPUs (AMD EPYC, Intel Xeon).", "r²SCAN response to a field in VASP, 4 runs (99 to 102 atoms): 797 to 1,464 s each on 16 vCPUs (AMD EPYC, Intel Xeon).", "r²SCAN+rVV10 force constants in VASP, 4 runs (99 to 102 atoms): 666 to 1,767 s each on 16 vCPUs (AMD EPYC, Intel Xeon).", "r²SCAN+rVV10 elastic constants in VASP, 6 runs (99 to 102 atoms): 1,008 to 3,268 s each on 16 vCPUs (AMD EPYC, Intel Xeon).", "HSE06 levels in VASP, 4 runs (99 to 102 atoms): 192 to 284 s each on 16 vCPUs (AMD EPYC, Intel Xeon).", "r²SCAN optical spectrum in VASP, 4 runs (99 to 102 atoms): 892 to 1,186 s each on 16 vCPUs (AMD EPYC).", "melt and quench on the learned potential PET-MAD-S 1.6 (with VASP's single points, to correct its pressure), 2 runs (102 atoms): 5,356 to 7,250 s each on 4 vCPUs (AMD EPYC)."]}